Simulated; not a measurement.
{"formula": "K3Ge(OH)S3·H2O", "space_group": "P-1", "property": "large polarons", "method": {"name": "r²SCAN, by Fröhlich's model and Feynman's solution of it, from the band masses, the Born charges and the vibrations at Γ", "program": "dft", "known_error": "In our tests on six simple semiconductors and halides, the electrons' coupling lay within 20% of the value that follows from measurements in five (listed by Devreese, arXiv:cond-mat/0004497) and was half of it in CuCl (whose measured phonon we took from memory), and holes, edges of d or f bands and compounds of Pb, Bi or Po weren't tested."}, "notes": ["Masses are in electron masses, at the polar phonons' energy from each band edge, and α is the Fröhlich coupling. The model leaves out short-range forces, which can trap a carrier whatever its α.", "Here k is in the reciprocal vectors of the cell that is given.", "The remaining notes are on the crystal's structure and ground state.", "The gap in r²SCAN is typically 20 to 30% too narrow, by our tests."], "structure": {"cell": {"a": 6.683, "b": 7.471, "c": 10.013, "alpha": 87.54, "beta": 82.14, "gamma": 69.63}, "sites": [["K", "2i", 0.1111, 0.3785, 0.2272], ["K", "2i", 0.2524, 0.7367, 0.4432], ["K", "2i", 0.2597, 0.8573, 0.0594], ["Ge", "2i", 0.3062, 0.1111, 0.7253], ["O", "2i", 0.3997, 0.0032, 0.2915], ["O", "2i", 0.4577, 0.5071, 0.2101], ["H", "2i", 0.3556, 0.0796, 0.3751], ["H", "2i", 0.4365, 0.4328, 0.8279], ["H", "2i", 0.4462, 0.6199, 0.7652], ["S", "2i", 0.1645, 0.8863, 0.7432], ["S", "2i", 0.2293, 0.2967, 0.5506], ["S", "2i", 0.2292, 0.271, 0.9148]], "relaxed_in": "r²SCAN", "starting_structure": "a calculated one from the Materials Project"}, "values": {"electron_frohlich_coupling": 3.62, "electron_polaron_binding_meV": 89, "electron_polaron_mass_m_e": 1.0, "hole_frohlich_coupling": 14.3, "hole_polaron_binding_meV": null, "hole_polaron_mass_m_e": null, "mean_longitudinal_polar_phonon_meV": 23}, "ground_state": {"method": "r²SCAN", "program": "dft", "energy_above_hull_meV_per_atom": 0, "magnetic_order": "none"}, "notes_on_the_results": {"notes": ["ε∞ is 3.07 and ε₀ is 8.39, and 1/ε∞ − 1/ε₀, as a mean over directions, is 0.203. The longitudinal polar modes that screen most lie between 6 and 55 meV. One mean stands for them only roughly.", "Electrons, at Γ: the conductivity mass is 0.45, and α uses ⟨√m⟩² = 0.45. Summed over the polar modes, α is 3.62, and with a mean phonon of 23 meV the length √(ħ/2mω) is 19.0 Å. The polaron is bound by 89.4 meV, and its mass is 1.0.", "Holes, at the zone-boundary point k = (0, 0.5, 0): the conductivity mass is 5.3, and α uses ⟨√m⟩² = 6.6. Summed over the polar modes, α is 14.26, and with a mean phonon of 23 meV the length √(ħ/2mω) is 5.0 Å. The polaron is bound by 561 meV, and its mass is 7600. With the band's anisotropy, the coupling adds to the polaron's mass, to first order, as α = 20.25 would in a round band. By direction and band, the masses run from about 2.0 to 70 or more, so one mass stands for them only roughly. The polaron's binding and mass count as no value, since so strongly coupled a carrier may well trap itself and hop, which a large polaron's model doesn't describe. Many carriers would lie further from the edge than the band was followed, so the conductivity mass and the polaron's mass are rough.", "Each band within 0.12 eV of an edge is calculated out to 0.4 Å⁻¹ from it, and interpolated smoothly between the calculated directions. The conductivity mass is from the carriers' mean squared speed in those bands, by Boltzmann's weights. Their kT is set to two fifths of the phonons' energy, so that a parabolic band's current would be carried at that energy.", "For the coupling and the range of masses, a band is taken as a parabola in each direction, which understates α and the polaron's mass where it flattens further out. Where it doesn't reach the phonons' energy, the parabola is fitted where it comes nearest to that, and is rough. In the coupling, a split-off band counts by its Boltzmann factor at 300 K, or is left out if it's over 0.04 eV away and flat in some direction. A polaron's mass is the conductivity mass times the factor that Feynman's whole solution gives for the ellipsoid that best fits its band."]}, "run_times": {"this_property": ["r²SCAN DFPT Γ-point phonons, permittivity and Born charges with their ground state (24 atoms, 24 k-points, further k-points of its own for the field's response): 80 s on 16 vCPUs (Intel Xeon).", "r²SCAN single point with band energies, 2 runs (24 atoms, 24 k-points, bands at 189 k-points): 20 to 21 s each on 16 vCPUs (AMD EPYC).", "r²SCAN single point with band energies (24 atoms, 24 k-points, bands at 190 k-points): 3.5 min on 4 vCPUs (Intel Xeon).", "Together these used 46 vCPU-minutes."]}}